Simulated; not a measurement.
{"formula": "ZnSnSbAs", "space_group": "R3m", "property": "piezoelectric response", "method": {"name": "r²SCAN+rVV10, from the Berry phases and stresses of strained cells, the Born charges and the vibrations at Γ, at 0 K, with the response to a field in r²SCAN", "program": "dft", "known_error": "In our tests of r²SCAN on three crystals like wurtzite, d₃₃ was 2 to 20% from the measured one, and a soft crystal's coefficients, or those whose electrons' and atoms' parts largely cancel, can be much further off."}, "notes": ["The coefficients are the independent ones of one domain, in Voigt's notation, with x along a and y in the plane of a and b. e is for a held strain, and d for a free crystal. Both change sign in the inverted crystal.", "The values leave out spin–orbit coupling."], "caution": "Some of these results are doubtful; see the notes after them.", "structure": {"cell": {"a": 4.262, "c": 21.247}, "sites": [["Zn", "3a", 0, 0, 0], ["Sn", "3a", 0, 0, 0.4716], ["Sb", "3a", 0, 0, 0.8686], ["As", "3a", 0, 0, 0.3502]], "relaxed_in": "r²SCAN+rVV10", "starting_structure": "a calculated one from the Alexandria database"}, "values": {"largest_longitudinal_e_C_per_m2": null, "largest_longitudinal_d_pC_per_N": null, "largest_shear_d_pC_per_N": null, "size_of_hydrostatic_d_pC_per_N": null, "largest_longitudinal_g_mV_m_per_N": null, "largest_thickness_coupling_k2_percent": null, "largest_shear_thickness_coupling_k2_percent": null, "largest_clamped_film_e31f_C_per_m2": null, "largest_harvesting_figure_GPa": null, "e_C_per_m2": null, "d_pC_per_N": null}, "ground_state": {"method": "r²SCAN+rVV10", "program": "dft", "energy_above_hull_meV_per_atom": 40, "magnetic_order": "none"}, "notes_on_the_results": {"notes": ["Those differ slightly, which adds to the error of any difference between the runs, and can by itself fail a check.", "The numbers that follow are only as calculated, and are too unsure to count as results. In r²SCAN+rVV10 the gap is only 0.10 eV, just under our limit of 0.1 eV, below which the response to a field may not be converged.", "Piezoelectric stress coefficients, with x along a and y in the plane of a and b: e₁₅ = −0.13, e₂₂ = −0.05, e₃₁ = −0.06 and e₃₃ = 0.37 C/m². Strain coefficients, for a free crystal, as calculated but too unsure to count: d₁₅ = −6.2, d₂₂ = −0.1, d₃₁ = −1.2 and d₃₃ = 4.4 pC/N.", "Elastic constants, with the atoms free and no field: C₁₁ = 104, C₁₂ = 34.1, C₁₃ = 24.3, C₃₃ = 97.7, C₄₄ = 20.9 and C₁₄ = −7.1 GPa.", "The longitudinal e is largest in size along c, at +0.37 C/m². Of that, +0.74 comes from the electrons with the atoms held, and −0.37 from the atoms' shifts, to which the vibration at 235 cm⁻¹ (55% Sn and 37% As, by kinetic energy) gives −0.35.", "A plate's most nearly longitudinal thickness vibration has a coupling k² of up to 0.9%, with the plate's normal along c. Along it, the static permittivity with the cell held is 18.2, and the stiffness against stretching is 98 GPa. A shear thickness vibration's k² is up to 0.7%, with the normal along (x, y, z) = (0.00, 0.56, 0.83). Its motion is along (x, y, z) = (0.00, 0.84, −0.55), with an e of 0.21 C/m² in size and a stiffness at zero field of 38.3 GPa. The static permittivity along that normal is 18.0.", "In a film that its substrate holds in the plane, the transverse coefficient e₃₁,f, which is the charge on its faces for a stretch in the plane, is up to 0.26 C/m² in size, with the film's normal along (x, y, z) = (0.00, −0.86, 0.50). With that normal, e₃₁,f is +0.26 C/m² for a stretch along (x, y, z) = (0.00, 0.50, 0.86), against −0.06 for one across that. Of the +0.26, +0.62 comes from the electrons with the atoms held, and −0.36 from the atoms' shifts, to which the vibration at 182 cm⁻¹ (51% Sn and 49% Sb, by kinetic energy) gives −0.31. The harvesting figure e₃₁,f²/ε is up to 0.43 GPa, with the normal along (x, y, z) = (0.00, −0.87, 0.50), where the film's relative permittivity is 17.7.", "In size, the largest longitudinal d is 4.4 pC/N, along c. The largest voltage coefficient g of a plate with electrodes on its faces, which is d over the free crystal's permittivity, both along its normal, is 27.1 mV m/N, along c. The largest shear coefficient of any cut is 6.2 pC/N in size, with the field along any direction normal to c, and the shear in a plane that contains the field. The hydrostatic coefficient, which is the polarisation that an equal pressure on all sides gives, is 1.9 pC/N in size. For a field along the polar axis, in whichever sense gives the larger result, the least of the three principal strain coefficients is −1.2 pC/N.", "A run warned that its k-mesh is coarse for the Berry phase, since the states at two neighbouring points overlap by only 0.78. So e and the figures that follow from it may be off, by an amount that we haven't tested.", "The remaining notes are on the crystal's structure and ground state.", "In r²SCAN+rVV10, a gap as narrow as this crystal's is often half the real one, or less."]}, "run_times": {"this_property": ["r²SCAN+rVV10 finite-difference Γ-point phonons with their ground state (4 atoms, 392 k-points): 23 s on 16 vCPUs (AMD EPYC).", "r²SCAN DFPT permittivity and Born charges with their ground state (4 atoms, 392 k-points, 2,646-point k-mesh for the density and further k-points of its own for the field's response): 73 s on 16 vCPUs (AMD EPYC).", "r²SCAN+rVV10 single point with Berry-phase polarisation (4 atoms, 11×11×11 k-mesh): 13 s on 4 vCPUs (AMD EPYC).", "r²SCAN+rVV10 single point with Berry-phase polarisation (4 atoms, 11×11×11 k-mesh): 15 s on 16 vCPUs (AMD EPYC).", "r²SCAN+rVV10 single point with Berry-phase polarisation, 3 runs (4 atoms, 11×11×11 k-mesh): 33 to 55 s each on 16 vCPUs, summing to 2.1 min.", "Together these used 64 vCPU-minutes."]}}